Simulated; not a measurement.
{"formula": "Zr7Zn", "space_group": "P4/mmm", "property": "optical response and colour of a metal", "method": {"name": "r²SCAN", "program": "dft", "known_error": "In our tests on 21 metals, its reflectance near 633 nm missed the measured one by 4 percentage points in the median, but by 19 to 28 in copper, TiN and AuAl₂, and in an earlier test by 38 in VN."}, "notes": ["The spectrum is that of independent particles, without local fields or spin–orbit coupling. The free electrons' damping isn't calculated, but taken as 0.1 eV. The transitions between bands are smeared by 0.1 eV, and their lifetimes, which would smooth peaks and dips, are left out.", "A reflectance is a flat surface's at normal incidence, and the colour is that of its mirror reflection in daylight. They and ε are means over polarisations. The film is free-standing and has that mean ε, and the sunlight is AM1.5G. The sphere is far smaller than the wavelength, and a value for a range is a mean over photon energy.", "The lowest plasmon is taken as the first energy at which ε₁ rises through zero with an ε₂ under 2, or under 5 if that zero is sharp. The strongest peak of energy loss can lie far higher. Over 8 eV ε₁ often grazes zero, so the plasmon can be many eV wide, and another zero could have counted. Its energy hasn't been tested against measurement."], "values": {"unscreened_plasma_energy_of_free_electrons_eV": 3.28, "least_unscreened_plasma_energy_over_polarisations_eV": 2.96, "polarisation_of_plasmon_and_onset": "across c", "lowest_plasmon_eV": 16.37, "interband_onset_eV": null, "reflectance_percent": {"450 nm": 55, "550 nm": 60, "633 nm": 64, "650 nm": 65}, "permittivity_at_633_nm": {"ε1": -9.2, "ε2": 23}, "interband_ε2": {"0.5 eV": 107, "0.75 eV": 67, "1 eV": 53, "1.25 eV": 45, "1.5 eV": 36, "2 eV": 22, "3 eV": 15, "5 eV": 8.3}, "plasmonic_quality_−ε1/ε2_at_633_nm": 0.41, "colour_CIELAB": {"L*": 82, "a*": 2, "b*": 6, "C*": 6}, "sunlight_absorbed_by_an_opaque_piece_percent": 35, "daylight_through_a_10_nm_film_percent": 22, "width_of_hyperbolic_range_eV": 0.0, "absorption_of_a_small_sphere_in_water_um2_per_um3": {"400 to 700 nm": 15, "700 to 1350 nm": 3.5}, "mean_interband_ε2_from_800_to_2500_nm": 58}, "structure": {"cell": {"a": 4.437, "c": 8.933}, "sites": [["Zr", "1a", 0, 0, 0], ["Zr", "1b", 0, 0, 0.5], ["Zr", "1c", 0.5, 0.5, 0], ["Zr", "4i", 0, 0.5, 0.2583], ["Zn", "1d", 0.5, 0.5, 0.5]], "relaxed_in": "r²SCAN", "starting_structure": "a calculated one from the Alexandria database"}, "ground_state": {"method": "r²SCAN", "program": "dft", "energy_above_hull_meV_per_atom": 68, "magnetic_order": "none"}, "notes_on_the_results": {"notes": ["The free electrons' plasma energy is 3.28 eV (3.4 across c and 3.0 along c). The plasmon is given for light polarised across c, where the crystal conducts best. With the transitions between bands, the lowest plasmon lies at 16.37 eV, where that polarisation's ε₁ rises through zero and ε₂, with the free electrons' part, is 0.40.", "For light polarised across c, the ε₂ of the transitions between bands is already over 1 at 0.3 eV, the lowest energy that is looked at, so no onset is given. A clear window, in which it stays under 1 just above the plasmon, is looked for only where the plasmon lies under 5 eV.", "At 633 nm, depending on the polarisation, it reflects 64% across c and 66% along c, a contrast of 2 points.", "The absorption of a small sphere of it in water has no strong, clear peak between 0.5 and 5 eV, but rises to 64 μm² per μm³ by 5 eV. The sphere's plasmon needs ε₁ near −3.5 and a small ε₂."]}, "run_times": {"this_property": ["r²SCAN single point with independent-particle optics (8 atoms, 384 k-points, 192-point k-mesh for the optics, 137 bands, k·p interpolation between the k-points): 64 s on 4 vCPUs (AMD EPYC)."]}}